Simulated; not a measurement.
{"material": "amorphous La₅₉Hf₃₁Pb₅Te₅ oxide", "nominal_atomic_percent": {"Hf": 11.68, "La": 22.22, "O": 62.34, "Pb": 1.88, "Te": 1.88}, "how_its_cells_were_made": "The learned potential PET-MAD-S 1.6 cooled 6 melts of about 99 atoms (starting temperature 4200 to 4500 K) at 93 to 290 K/ps, with its pressure corrected to DFT's, to 45% of their starting temperature, and then to 300 K in a few ps. VASP, in r²SCAN+rVV10 without spin, then relaxed each glass's atoms and volume at 0 K. Springs kept the hot anions from pairing. So fast a quench leaves more disorder than a real glass has, and the composition may really crystallise or unmix.", "cell": "Number 3 of 6. One cell's values scatter about the glass's.", "atoms_in_the_cell": {"Hf": 12, "La": 22, "O": 63, "Pb": 2, "Te": 2}, "structure": {"method": "A learned potential's quench, last relaxed in r²SCAN+rVV10 by our DFT code.", "cubic_cell_side_angstrom": 11.773, "positions_angstrom": {"Hf": [[2.18, 1.06, 8.87], [0.13, 11.12, 1.42], [8.32, 1.92, 8.45], [3.86, 10.08, 5.07], [9.39, 6.05, 5.12], [3.14, 10.53, 11.13], [8.39, 5.1, 7.97], [9.67, 10.32, 7.39], [6.18, 10.27, 1.64], [6.76, 2.34, 2.52], [11.07, 3.65, 9.6], [11.0, 6.81, 8.71]], "La": [[11.33, 6.07, 1.13], [2.24, 4.63, 3.27], [8.07, 4.04, 11.43], [6.29, 11.17, 8.48], [0.59, 11.64, 5.42], [5.77, 5.3, 4.73], [7.2, 11.71, 4.88], [3.42, 7.93, 1.95], [5.41, 7.59, 10.62], [0.15, 9.69, 9.84], [1.99, 6.05, 10.12], [4.24, 1.7, 6.18], [4.97, 4.4, 8.64], [3.15, 8.74, 8.05], [5.01, 1.49, 11.03], [1.23, 7.57, 4.94], [0.08, 3.62, 6.22], [10.2, 2.74, 2.87], [8.87, 0.48, 11.6], [9.57, 9.19, 3.55], [3.74, 0.63, 2.6], [1.29, 2.45, 0.4]], "O": [[9.93, 6.19, 7.07], [2.19, 10.81, 9.13], [11.55, 10.39, 3.2], [0.26, 4.45, 11.14], [6.96, 6.48, 8.48], [7.99, 7.0, 4.01], [0.42, 3.91, 2.06], [5.91, 5.35, 11.02], [5.4, 1.8, 4.02], [8.88, 11.66, 8.63], [3.72, 3.81, 10.83], [3.36, 6.24, 0.2], [1.58, 0.56, 1.88], [7.74, 10.38, 2.91], [5.98, 0.61, 1.46], [1.04, 7.68, 8.32], [3.33, 2.98, 1.64], [11.6, 7.3, 10.64], [0.32, 4.98, 8.44], [9.65, 5.37, 9.65], [3.9, 6.41, 8.86], [4.78, 8.34, 6.08], [7.79, 5.11, 6.08], [4.05, 10.45, 1.14], [11.64, 1.93, 4.69], [11.49, 10.94, 7.64], [9.77, 3.28, 7.76], [0.67, 2.16, 9.59], [4.08, 6.1, 3.36], [2.14, 9.6, 6.2], [2.77, 8.95, 3.79], [1.29, 10.06, 0.15], [1.44, 5.24, 5.34], [9.4, 4.91, 1.38], [4.04, 1.84, 8.66], [7.46, 10.31, 0.04], [4.9, 10.97, 10.26], [10.69, 7.59, 4.85], [5.73, 8.32, 1.14], [3.21, 8.58, 10.51], [1.3, 6.7, 2.65], [10.42, 10.36, 11.64], [8.18, 1.62, 3.73], [7.07, 1.26, 9.98], [4.71, 4.02, 6.39], [7.59, 9.57, 6.91], [5.69, 8.77, 8.53], [2.94, 0.11, 4.73], [7.07, 1.28, 7.03], [9.58, 10.81, 5.48], [10.93, 1.07, 1.02], [2.73, 0.82, 10.98], [9.63, 7.86, 1.57], [5.22, 10.52, 3.62], [10.35, 4.51, 4.5], [6.0, 3.15, 0.6], [7.27, 3.68, 8.86], [4.94, 11.18, 6.53], [9.51, 2.47, 10.26], [10.09, 8.65, 8.53], [6.82, 4.28, 3.02], [8.37, 2.3, 1.18], [1.82, 1.55, 6.95]], "Pb": [[8.94, 8.66, 11.39], [7.65, 6.42, 1.93]], "Te": [[6.5, 7.97, 7.0], [4.58, 4.59, 0.62]]}}, "density": {"method": "The volume that VASP's r²SCAN+rVV10 gave after the learned potential's quench.", "known_error": "It was 4% from the measured density (root mean square) in 45 oxide glasses and dense films.", "g_per_cm3": 7.0}, "thermal_conductivity": {"method": "Calculated by the harmonic theory of Allen and Feldman, in r²SCAN+rVV10 without spin, by our plane-wave PAW DFT code. That relaxed the cell's atoms again at its volume, to 0.003 eV/Å, and found its force constants by perturbation theory, at 500 eV and Γ. They were interpolated to 4×4×4 wavevectors, with the long-ranged forces of the Born charges. A mode's diffusivity sums its couplings to the others by the heat flux, and we gave that sum's delta function a Gaussian's standard deviation of 0.85 meV, which is four spacings of the lower half of the modes. The modes have Bose–Einstein statistics, and the structure is frozen at every temperature. Anharmonicity, the long free paths of sound waves, any electrons' heat and a film's interfaces are left out.", "known_error": "It usually reads low, and it failed its check on films. For about 55 bulk oxide glasses at room temperature, it gave a median 0.8 of the measured value, and 0.65 to 1.1 for eight in ten. About a quarter of those were measured as diffusivities, which we multiplied by our own heat capacities. For 19 oxide and nitride films the median was 0.8 too, but that range was 0.5 to 1.6, and it predicted the changes between one laboratory's films no better than assuming none. In–Zn and In–Ga–Zn oxides read 0.45 to 0.75, and no oxide of Hf or Zr could be checked. Other temperatures are nearly unchecked, and the cold values can be much lower still, as Si₃N₄'s was at 100 K.", "cautions": ["Some of these results are doubtful; see the notes after them."], "at_300_k_w_per_m_k": 0.664, "along_x_y_and_z_at_300_k_w_per_m_k": [0.679, 0.673, 0.639], "by_temperature_w_per_m_k": {"100 K": 0.378, "150 K": 0.495, "200 K": 0.575, "250 K": 0.628, "300 K": 0.664, "400 K": 0.706, "500 K": 0.729, "600 K": 0.742}, "notes_on_the_results": {"cautions": ["In this cell, some interpolated modes away from Γ are imaginary, and are left out."]}}, "dielectric_response": {"method": "Perturbation theory in r²SCAN+rVV10 by our DFT code, on a shifted 2×2×2 mesh, with the ions' part from the harmonic modes at Γ. One soft mode can dominate that part in a cell.", "known_error": "These weren't themselves checked against measurements. In 356 oxide cells both constants were a median 2% above those of a method in VASP, whose static constant erred by about 25% against measured oxides. That one was 1.6 to 1.8 times too high for five of nine films with much La or Zr, and only 0.4 to 0.6 of the four highest measured constants, those of Nb₂O₅, SrTa₂O₆, LaLuO₃ and a bismuth borate.", "electronic_dielectric_constant": 4.21, "static_dielectric_constant": 24.9, "mean_born_charges_e": {"Hf": 4.78, "La": 4.13, "O": -2.56, "Pb": 2.67, "Te": 4.06}}, "notes_on_the_results": {"remarks": ["1 of the 6 melts showed Bragg peaks at first, and ended amorphous only when cooled again, faster."]}, "run_times": ["r²SCAN+rVV10 relaxation, perturbation theory with a field and Allen–Feldman sums in our DFT code (101 atoms): 1,021 s on 16 vCPUs (AMD EPYC)."]}